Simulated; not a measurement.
{"formula": "Tl5YCl8", "space_group": "C2", "property": "electric field gradients and quadrupole couplings", "method": {"name": "r²SCAN+rVV10", "program": "dft", "known_error": "In our tests on 74 crystals, 83 quadrupole couplings of various elements lay typically 10% from the measured ones, and within 25% four times in five, though small ones can be far off."}, "notes": ["The gradients are for atoms at rest. Vzz is the tensor's principal value of largest size. A coupling is the size of eQVzz/h, for the isotope's tabulated quadrupole moment Q (Stone, IAEA, INDC(NDS)-0833, 2021). A site's number counts its element's sites in the structure's order.", "Spin–orbit coupling is left out, which can move the gradients at and beside Tl. In our tests it moved some heavy elements' by next to nothing, and Bi's in Bi₂Se₃ by over half.", "We haven't compared a gradient at Tl1, Tl2 and Tl3 with measurement, so the known error doesn't cover it.", "The remaining notes are on the crystal's structure and ground state.", "The gap of a halide in r²SCAN+rVV10 is typically 25 to 35% too narrow, by our tests.", "With spin–orbit coupling a gap in r²SCAN+rVV10 is usually too narrow, so it needn't be nearer the real one than the gap without."], "caution": "Some of these results are doubtful; see the notes after them.", "structure": {"cell": {"a": 12.734, "b": 9.806, "c": 9.149, "beta": 133.89}, "sites": [["Tl", "2a", 0, 0, 0], ["Tl", "4c", 0.2311, 0.163, 0.6235], ["Tl", "4c", 0.1294, 0.4035, 0.8984], ["Y", "2b", 0, 0.7195, 0.5], ["Cl", "4c", 0.0729, 0.7387, 0.8487], ["Cl", "4c", 0.0698, 0.1057, 0.7606], ["Cl", "4c", 0.1673, 0.5029, 0.5956], ["Cl", "4c", 0.2485, 0.844, 0.6733]], "relaxed_in": "r²SCAN+rVV10", "starting_structure": "a calculated one from the Alexandria database"}, "values": {"sites": {"Tl1": {"Vzz_1e21_V_per_m2": 11.3, "asymmetry": 0.94}, "Tl2": {"Vzz_1e21_V_per_m2": -9.86, "asymmetry": 0.48}, "Tl3": {"Vzz_1e21_V_per_m2": 8.69, "asymmetry": 0.55}, "Y": {"Vzz_1e21_V_per_m2": 6.02, "asymmetry": 0.43}, "Cl1": {"Vzz_1e21_V_per_m2": 3.35, "asymmetry": 0.72, "Vzz_axis": "at 14° to its shortest bond (to Y)", "isotope": "35Cl", "quadrupole_coupling_size_MHz": 6.61, "highest_NQR_line_MHz": 3.58}, "Cl2": {"Vzz_1e21_V_per_m2": -1.83, "asymmetry": 0.23, "Vzz_axis": "at 66° to its shortest bond (to Tl)", "isotope": "35Cl", "quadrupole_coupling_size_MHz": 3.61, "highest_NQR_line_MHz": 1.82}, "Cl3": {"Vzz_1e21_V_per_m2": -3.81, "asymmetry": 0.96, "Vzz_axis": "at 90° to its shortest bond (to Y)", "isotope": "35Cl", "quadrupole_coupling_size_MHz": 7.53, "highest_NQR_line_MHz": 4.31}, "Cl4": {"Vzz_1e21_V_per_m2": 3.34, "asymmetry": 0.28, "Vzz_axis": "towards a neighbouring Y", "isotope": "35Cl", "quadrupole_coupling_size_MHz": 6.6, "highest_NQR_line_MHz": 3.34}}}, "ground_state": {"method": "r²SCAN+rVV10", "program": "dft", "energy_above_hull_meV_per_atom": 38, "magnetic_order": "none"}, "notes_on_the_results": {"notes": ["By Löwdin's projections, Cl1's p orbital along the axis of Vzz holds 1.78 electrons, and the two across it 1.83 each on average; Cl3's p orbital along the axis of Vzz holds 1.85 electrons, and the two across it 1.80 each on average; Cl4's p orbital along the axis of Vzz holds 1.78 electrons, and the two across it 1.83 each on average. These counts move charge from anions to cations, so they compare only between sites with like neighbours, and to about 0.03 electron. In our tests an imbalance of under 0.2 electron followed the gradient poorly.", "Where the asymmetry is near 1, Vzz's sign and axis say little.", "The remaining notes are on the crystal's structure and ground state.", "The crystal's relaxation moved far from the starting structure."]}, "run_times": {"this_property": ["r²SCAN+rVV10 single point with electric field gradients (14 atoms, 105 k-points): 17 s on 16 vCPUs (Intel Xeon).", "r²SCAN+rVV10 single point (14 atoms, 105 k-points): 23 s on 16 vCPUs (Intel Xeon).", "Together these used 11 vCPU-minutes."]}}